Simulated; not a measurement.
{"formula": "Sc4CuGa3", "space_group": "R-3m", "property": "plasma frequency and Fermi velocity", "method": {"name": "r²SCAN", "program": "The DFT code and BoltzTraP2 26.3.1", "known_error": "In our tests on 28 metals, its plasma frequencies missed the measured ones by 13% in the median and were mostly too high, most of all in the magnets Fe and FeSn, at 1.7 and 2.6 times the measured."}, "notes": ["The sums over the Fermi surface are at 300 K, without spin–orbit coupling. The plasma frequency is Drude's, unscreened. All electrons are taken to have one mean free path λ, which isn't calculated. Correlations that make electrons heavier are left out."], "caution": "Some of these results are doubtful; see the notes after them.", "values": {"plasma_frequency_eV": 3.16, "rms_fermi_velocity_1e5_m_per_s": 3.12, "resistivity_times_mean_free_path_1e-16_ohm_m2": 17.6, "lowest_plasma_frequency_eV": 3.01, "highest_plasma_frequency_eV": 3.23, "resistivity_times_mean_free_path_along_best_axis_1e-16_ohm_m2": 17.1, "resistivity_times_mean_free_path_along_worst_axis_1e-16_ohm_m2": 18.7}, "structure": {"cell": {"a": 4.688, "c": 23.058}, "sites": [["Sc", "6c", 0, 0, 0.1235], ["Sc", "6c", 0, 0, 0.3738], ["Cu", "3a", 0, 0, 0], ["Ga", "3b", 0, 0, 0.5], ["Ga", "6c", 0, 0, 0.2525]], "relaxed_in": "r²SCAN", "starting_structure": "a calculated one from the Alexandria database"}, "ground_state": {"method": "r²SCAN", "program": "dft", "energy_above_hull_meV_per_atom": 48, "magnetic_order": "none"}, "notes_on_the_results": {"notes": ["The plasma frequency is 3.23 eV in the ab plane and 3.01 along c, with a root mean square of 3.16. On their own k-mesh, these sums have 0.72 states per eV and atom at the Fermi level.", "The resistivity times λ is 17.1 × 10⁻¹⁶ Ω m² in the ab plane and 18.7 along c, with a harmonic mean of 17.6.", "A check of the slopes at some points suggests that the interpolation makes the plasma frequency about 4% too low."]}, "run_times": {"this_property": ["r²SCAN single point with band energies, 2 runs (8 atoms, 338 k-points): 16 s (bands at 58 k-points) and 23 s (bands at 144 k-points) on 4 vCPUs (AMD EPYC).", "r²SCAN single point with band energies, 13 runs (8 atoms, 338 k-points): from 12 s (bands at 320 k-points) to 38 s (bands at 2,142 k-points) on 16 vCPUs (AMD EPYC), summing to 5.0 min.", "BoltzTraP2, band interpolation and Boltzmann transport, 5 runs (8 atoms, 5 bands): from 6 s (58 irreducible k-points) to 1.7 min (2,891 irreducible k-points) on 4 vCPUs (AMD EPYC), summing to 2.3 min.", "BoltzTraP2, band interpolation and Boltzmann transport (8 atoms, 5 bands, 8,570 irreducible k-points): 8.8 min on 32 vCPUs (AMD EPYC).", "Together these used 6.2 vCPU-hours."]}}